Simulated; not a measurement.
{"formula": "HoTaO4", "space_group": "C2/c", "property": "point defect", "of": {"defect": "interstitial H"}, "method": {"name": "DD-RSH-CAM supercell at one k-point, with the atoms held where r²SCAN left them after a search in PBEsol, and corrected for its size", "program": "VASP 6.6.1, with our DFT code for the band gap and the permittivities, and pydefect 0.10.1 for the correction", "known_error": "Hydrogen's levels were 0.13 eV from measured ones on average in eight semiconductors, though in wide gaps it came out deep where a shallow state is also seen."}, "notes": ["Charges from +1 to −1 were calculated, in a supercell of 60 atoms whose images lie 9.8 Å apart. There, at one mean-value k-point, away from Γ, VASP relaxed twelve defect structures with PBEsol, and then, with r²SCAN, the best at each charge that the defect held. A relaxation stops, often at its first step in the second functional, once it is predicted to gain under 4 meV more in the first or 8 meV in the second, and that gain is counted. One that runs out of steps may have up to 50 meV left. The size correction (after Kumagai and Oba) uses a static permittivity of 13 to 29 by axis.", "Only its likeliest places were calculated, so a lower one may have been missed. Only the nearest neighbours are listed, so longer bonds may be left out.", "The remaining notes are on the crystal's structure and ground state.", "Ho is calculated as trivalent, with its 4f electrons held in the core, so their moment and levels are left out. Its PAW file is pslibrary's, regenerated with an added f projector that was set by agreement with VASP.", "The gap in r²SCAN is usually too narrow, but the 4f levels that are left out, above all Pr's and Tb's, can really lie inside a wide gap, and make the real one narrower still.", "The ground state's values with spin–orbit coupling are our DFT code's without it, plus the changes that VASP finds in r²SCAN, since our DFT code can't add it with our PAW files that hold 4f electrons in the core."], "caution": "Some of these results are doubtful; see the notes after them.", "structure": {"cell": {"a": 6.963, "b": 10.901, "c": 5.048, "beta": 130.83}, "sites": [["Ho", "4e", 0, 0.1312, 0.25], ["Ta", "4e", 0, 0.6026, 0.25], ["O", "8f", 0.1587, 0.2894, 0.6604], ["O", "8f", 0.2442, 0.4687, 0.2133]], "relaxed_in": "r²SCAN", "starting_structure": "a calculated one from the Materials Project"}, "values": {"host_band_gap_eV": 6.97, "stable_charges": [1, -1], "transition_levels": [{"charges": "+1/-1", "above_valence_band_eV": 4.96, "below_conduction_band_eV": 2.01}]}, "ground_state": {"method": "r²SCAN", "program": "our DFT code", "energy_above_hull_meV_per_atom": 0, "magnetic_order_without_4f_moments": "none"}, "notes_on_the_results": {"notes": ["VASP then ran DD-RSH-CAM on four of the defect's structures and on the perfect cell, with the atoms held. Those are the states that were stable in r²SCAN or might become so, and the hybrid hasn't tested any other charge. The valence-band top is the perfect cell's highest level, moved by r²SCAN's step from its k-point to the true top, and the gap of 7.0 eV is DD-RSH-CAM's by our DFT code. These values leave out spin–orbit coupling, which narrows the ground state's gap by 0.04 eV. The 4f electrons of Ho are held in the core, so any band edge, level or trapping that they would bring is left out. DD-RSH-CAM's share of exact exchange falls from 100% at short range to 23% at long range, which is the inverse of the crystal's electronic permittivity, and is half way between at 0.3 Å. Where a band edge is made of d levels whose shell isn't full, DD-RSH-CAM's gap can be far too wide: by 1 to 3 eV in the monoxides from MnO to NiO (Liu et al., 2020, J. Phys.: Condens. Matter 32, 015502). In our tests it is 0.7 eV too wide in TiO₂, whose shell is empty, and in LiCoO₂, whose cobalt has no moment, it is 6.5 eV where HSE06 gives 4.2.", "As the Fermi level rises through the gap, the defect's charge goes from +1 to −1. (+1/−1) lies 4.96 eV above the valence-band top and 2.01 eV below the conduction-band bottom. It takes more than one electron at once (negative U), and there the charge 0 lies 0.58 eV higher.", "Counting from the valence-band top, the study from r²SCAN's energies, in HSE06's gap of 5.7 eV, has (+1/−1) at 4.04 eV. That puts (+1/−1) 1.68 eV below HSE06's conduction-band bottom.", "At a charge of +1, it has 1 O at 1.02 Å. At a charge of −1, it has 1 Ta at 1.80 Å, 2 O at 2.11 to 2.14 Å and 1 Ho at 2.14 Å.", "Another form of this crystal is 3 meV per atom lower, so this one may be unstable to a distortion that this supercell can't hold."]}, "run_times": {"this_property": ["Our DFT code, r²SCAN DFPT permittivity and Born charges with their ground state (12 atoms, 75 k-points, 144-point k-mesh for the field's response in a reduced basis, 672-point k-mesh for the sum of the electric susceptibility): 6.8 min on 4 vCPUs (Intel Xeon 6975P-C).", "Our DFT code, RPA@r²SCAN dielectric matrix at one q-point with its ground state (12 atoms, 4 k-points, 1,301 empty bands, 150 eV screening cutoff): 20 s on 16 vCPUs (Intel Xeon).", "Our DFT code, DD-RSH-CAM single point (12 atoms, 45 k-points): 17 s on 16 vCPUs (AMD EPYC).", "Our DFT code, DD-RSH-CAM's screened stand-in single point with band energies (12 atoms, 45 k-points, bands at 4 k-points): 75 s on 16 vCPUs (Intel Xeon).", "Our DFT code, r²SCAN single point (12 atoms, 75 k-points): 6 s on 4 vCPUs (AMD EPYC 9R45).", "Our DFT code, HSE06 single point with band energies (12 atoms, 45 k-points, bands at 4 k-points): 52 s on 16 vCPUs (Intel Xeon).", "Our DFT code, r²SCAN single point with band energies (12 atoms, 147 k-points, bands at 4 k-points): 11 s on 4 vCPUs (Intel Xeon 6975P-C).", "Our DFT code, r²SCAN DFPT Γ-point phonons, permittivity and Born charges with their ground state (12 atoms, 75 k-points, 144-point k-mesh for the field's response in a reduced basis, 672-point k-mesh for the sum of the electric susceptibility): 11 min on 4 vCPUs (Intel Xeon 6975P-C).", "pydefect, finite-size charge corrections, 18 runs: 1 to 4 s each on 4 vCPUs (AMD EPYC), summing to 46 s.", "Its runs, timed or not, include those on the perfect crystal, and the semilocal search for the defect's structures."]}}